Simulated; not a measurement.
{"formula": "Zr13Ru2", "space_group": "P-1", "property": "plasma frequency and Fermi velocity", "method": {"name": "r²SCAN", "program": "The DFT code and BoltzTraP2 26.3.1", "known_error": "In our tests on 28 metals, its plasma frequencies missed the measured ones by 13% in the median and were mostly too high, most of all in the magnets Fe and FeSn, at 1.7 and 2.6 times the measured."}, "notes": ["BoltzTraP2 interpolated the bands from 7152 irreducible k-points. The sums over the Fermi surface are at 300 K, without spin–orbit coupling. The plasma frequency is Drude's, unscreened. All electrons are taken to have one mean free path λ, which isn't calculated. Correlations that make electrons heavier are left out."], "structure": {"cell": {"a": 5.993, "b": 7.57, "c": 8.37, "alpha": 63.25, "beta": 90.76, "gamma": 79.62}, "sites": [["Zr", "1a", 0, 0, 0], ["Zr", "2i", 0.0398, 0.5565, 0.6662], ["Zr", "2i", 0.2008, 0.9863, 0.6399], ["Zr", "2i", 0.2389, 0.5986, 0.9955], ["Zr", "2i", 0.2582, 0.1393, 0.2256], ["Zr", "2i", 0.437, 0.2075, 0.8511], ["Zr", "2i", 0.4728, 0.3483, 0.4209], ["Ru", "2i", 0.186, 0.751, 0.3329]], "relaxed_in": "r²SCAN", "starting_structure": "a calculated one from the Alexandria database"}, "values": {"plasma_frequency_eV": 1.83, "rms_fermi_velocity_1e5_m_per_s": 1.69, "resistivity_times_mean_free_path_1e-16_ohm_m2": 26.8, "lowest_plasma_frequency_eV": 1.66, "highest_plasma_frequency_eV": 2.05, "resistivity_times_mean_free_path_along_best_axis_1e-16_ohm_m2": 22.2, "resistivity_times_mean_free_path_along_worst_axis_1e-16_ohm_m2": 32.3}, "ground_state": {"method": "r²SCAN", "program": "dft", "energy_above_hull_meV_per_atom": 91, "magnetic_order": "none"}, "notes_on_the_results": {"notes": ["The plasma frequency is 2.05 eV at 23° from the normal to the bc plane, 1.76 at 14° from b and 1.66 at 19° from [10−1], with a root mean square of 1.83. On their own k-mesh, these sums have 1.00 states per eV and atom at the Fermi level.", "The resistivity times λ is 22.2 × 10⁻¹⁶ Ω m² at 22° from the normal to the bc plane, 27.8 at 14° from b and 32.3 at 23° from the normal to the ab plane, with a harmonic mean of 26.8."]}, "run_times": {"this_property": ["r²SCAN single point with band energies, 17 runs (15 atoms, 150 k-points): from 29 s (bands at 347 k-points) to 2.3 min (bands at 1,021 k-points) on 16 vCPUs, summing to 24 min.", "BoltzTraP2, band interpolation and Boltzmann transport, 4 runs (15 atoms, 10 bands): from 3 s (122 irreducible k-points) to 29 s (2,620 irreducible k-points) on 4 vCPUs (AMD EPYC), summing to 39 s.", "BoltzTraP2, band interpolation and Boltzmann transport (15 atoms, 10 bands, 7,152 irreducible k-points): 1.9 min on 32 vCPUs (AMD EPYC).", "Together these used 7.4 vCPU-hours."]}}